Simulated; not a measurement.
{"formula": "Hf2N2Se", "space_group": "P6_3/mmc", "property": "point defect", "of": {"defect": "Se vacancy"}, "method": {"name": "DD-RSH-CAM supercell at one k-point, with the atoms held where r²SCAN left them after a search in PBEsol, and corrected for its size", "program": "VASP 6.6.1, with our DFT code for the band gap and the permittivities, and pydefect 0.10.1 for the correction", "known_error": "Seven anion vacancies' levels were 0.2 eV from measured ones on average."}, "notes": ["Charges from +2 to 0 were calculated, in a supercell of 70 atoms whose images lie 9.6 Å apart. There, at one mean-value k-point, away from Γ, VASP relaxed five defect structures with PBEsol, and then, with r²SCAN, the best at each charge that the defect held. A relaxation stops, often at its first step in the second functional, once it is predicted to gain under 4 meV more in the first or 8 meV in the second, and that gain is counted. One that runs out of steps may have up to 50 meV left. The size correction (after Kumagai and Oba) uses a static permittivity of 18 to 28 by axis."], "caution": "Some of these results are doubtful; see the notes after them.", "values": {"host_band_gap_eV": 1.55, "stable_charges": [2, 1, 0], "further_charges_may_be_stable": true, "transition_levels": [{"charges": "+2/+1", "above_valence_band_eV": 1.17, "below_conduction_band_eV": 0.38}, {"charges": "+1/0", "above_valence_band_eV": 1.54, "below_conduction_band_eV": 0.01}]}, "structure": {"cell": {"a": 3.616, "c": 13.185}, "sites": [["Hf", "4f", "1/3", "2/3", 0.0981], ["N", "4f", "1/3", "2/3", 0.5659], ["Se", "2b", 0, 0, 0.25]], "relaxed_in": "r²SCAN", "starting_structure": "a calculated one from the Open Quantum Materials Database"}, "ground_state": {"method": "r²SCAN", "program": "our DFT code", "energy_above_hull_meV_per_atom": 0, "magnetic_order": "none"}, "notes_on_the_results": {"notes": ["VASP then ran DD-RSH-CAM on three of the defect's structures and on the perfect cell, with the atoms held. Those are the states that were stable in r²SCAN or might become so, and the hybrid hasn't tested any other charge. The valence-band top is the perfect cell's highest level, moved by r²SCAN's step from its k-point to the true top, and the gap of 1.5 eV is DD-RSH-CAM's by our DFT code. These values leave out spin–orbit coupling, which narrows the ground state's gap by 0.04 eV. DD-RSH-CAM's share of exact exchange falls from 100% at short range to 12% at long range, which is the inverse of the crystal's electronic permittivity, and is half way between at 0.3 Å. Where a band edge is made of d levels whose shell isn't full, DD-RSH-CAM's gap can be far too wide: by 1 to 3 eV in the monoxides from MnO to NiO (Liu et al., 2020, J. Phys.: Condens. Matter 32, 015502). In our tests it is 0.7 eV too wide in TiO₂, whose shell is empty, and in LiCoO₂, whose cobalt has no moment, it is 6.5 eV where HSE06 gives 4.2.", "As the Fermi level rises through the gap, the defect's charge goes from +2 to +1, then 0. (+2/+1) lies 1.17 eV above the valence-band top and 0.38 eV below the conduction-band bottom. (+1/0) lies 1.54 eV above the valence-band top and 0.01 eV below the conduction-band bottom. No negative state was found to be stable in the gap.", "Counting from the valence-band top, the study from r²SCAN's energies, in HSE06's gap of 1.5 eV, has (+2/+1) at 1.08 eV; (+1/0) at 1.44 eV. That puts (+2/+1) 0.39 eV and (+1/0) 0.03 eV below HSE06's conduction-band bottom.", "At a charge of +2, its 6 nearest Hf (at first 2.89 Å away) move about 0.1 Å outwards, and its 6 nearest N (at first 3.20 Å away) move about 0.1 Å inwards. At a charge of +1, with one unpaired electron and 67% of the atoms' spin on six Hf, its 6 nearest Hf (at first 2.89 Å away) move about 0.05 Å outwards, and its 6 nearest N (at first 3.20 Å away) move about 0.05 Å inwards. At a charge of 0, its 6 nearest Hf (at first 2.89 Å away) move by under 0.05 Å on average, and its 6 nearest N (at first 3.20 Å away) move by under 0.05 Å on average.", "No run was made at a negative charge, since the search stops where PBEsol shows no level of the defect's own for more electrons, so such a state isn't ruled out.", "The remaining notes are on the crystal's structure and ground state.", "An estimate puts this formula's other structure higher. It rests on a stored DFT result in VASP's r²SCAN+rVV10, shifted by a fit to the scale of our DFT code's r²SCAN. Only the shift depends on a structure that a learned potential relaxed.", "At its size, the gap in r²SCAN is typically 20 to 40% too narrow, by our tests, and can be under half the real one."]}, "run_times": {"this_property": ["Our DFT code, r²SCAN DFPT permittivity and Born charges with their ground state (10 atoms, 128 k-points, further k-points of its own for the field's response): 15 s on 16 vCPUs (AMD EPYC).", "Our DFT code, RPA@r²SCAN dielectric matrix at one q-point with its ground state (10 atoms, 9 k-points, 1,340 empty bands, 150 eV screening cutoff): 33 s on 16 vCPUs (Intel Xeon).", "Our DFT code, DD-RSH-CAM single point (10 atoms, 128 k-points): 34 s on 16 vCPUs (AMD EPYC).", "Our DFT code, DD-RSH-CAM's screened stand-in single point with band energies (10 atoms, 128 k-points, bands at 1 k-point): 43 s on 16 vCPUs (AMD EPYC).", "Our DFT code, r²SCAN single point (10 atoms, 98 k-points): 5 s on 4 vCPUs (AMD EPYC).", "Our DFT code, HSE06 single point with band energies (10 atoms, 128 k-points, bands at 1 k-point): 47 s on 16 vCPUs (AMD EPYC).", "Our DFT code, r²SCAN single point with band energies (10 atoms, 192 k-points, bands at 4 k-points): 5 s on 4 vCPUs (AMD EPYC).", "Our DFT code, r²SCAN DFPT Γ-point phonons, permittivity and Born charges with their ground state (10 atoms, 128 k-points, further k-points of its own for the field's response): 25 s on 16 vCPUs (AMD EPYC).", "pydefect, finite-size charge corrections, 7 runs: 2 to 3 s each on 4 vCPUs, summing to 16 s.", "Its runs, timed or not, include those on the perfect crystal, and the semilocal search for the defect's structures."]}}